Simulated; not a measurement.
{"formula": "CoGa3", "space_group": "P4_2/mnm", "property": "dilute substitutional solute", "of": {"solute": "Ge"}, "method": {"name": "r²SCAN supercell, relaxed in a fixed cell and corrected for its strain", "program": "dft", "known_error": "In pure non-magnetic metals, plain r²SCAN missed 22 measured heats of solution by 0.13 eV on average and up to 0.5, 32 changes of volume by 0.6 Å³ and up to 3.8, with transition metals' the worst, and 18 bindings with a vacancy by 0.07 eV and up to 0.2, and all three heats at saturation were 0.3 to 0.7 eV too high; no compound was checked."}, "notes": ["One atom of Ge took the place of one of Ga or Co in a supercell of 64 atoms that repeats every 10.8 Å, and the atoms were relaxed in the fixed cell. Each of three unlike sites was calculated.", "An element's sites are numbered in the order in which the structure lists them."], "caution": "Some of these results are doubtful; see the notes after them.", "structure": {"cell": {"a": 6.179, "c": 6.404}, "sites": [["Co", "4f", 0.1561, 0.1561, 0], ["Ga", "4c", 0, 0.5, 0], ["Ga", "8j", 0.3481, 0.3481, 0.2578]], "relaxed_in": "r²SCAN", "starting_structure": "a measured one from the Crystallography Open Database"}, "values": {"replaces": "Ga", "site": ["Ga", "8j", 0.3481, 0.3481, 0.2578], "heat_of_solution_from_its_element_eV": 0.5, "chemical_potential_of_the_replaced_atom_for_that_heat_from_its_element_eV": -0.14, "heat_of_solution_at_saturation_eV": 0.5, "change_of_volume_Å3_per_solute_atom": -0.1}, "ground_state": {"method": "r²SCAN", "program": "dft", "energy_above_hull_meV_per_atom": 0, "magnetic_order": "none"}, "notes_on_the_results": {"notes": ["Its heat of solution on Ga2 is 0.50 eV, counted from Ge (space group Fd-3m). That is for the growth of the host that favours the solute most, with a chemical potential, counted from the element at 0 K, of −0.14 eV for Ga, in equilibrium with solid CoGa₂ (structure by analogy). The heat would be 0.63 eV on Ga1 and 2.51 eV on Co, in the growth that favours each. So those differences needn't be site preferences. The Ge prefers the site of Ga2 to that of Co by 2.42 eV where the host is grown poorest in Ga, and the site of Ga2 to that of Co by 1.87 eV where it is poorest in Co. None of the compounds of Ge that were calculated would form first in that growth, so the heat at saturation is the same. The higher the heat at saturation, the less dissolves.", "With the Ge on Ga2, relaxing moves the nearest atoms: 3 Co by 0.03 Å inwards on average; 3 Ga by 0.01 Å inwards on average. The Ge ends 0.11 Å off the site, and as nearest neighbours has 3 Co at 2.32 to 2.43 Å and 3 Ga at 2.58 to 2.85 Å. By the cell's stress and the host's bulk modulus, each atom of Ge would hardly change the crystal's volume, by −0.1 Å³. This state has no moments, and no run started with one on the solute.", "On Ga1 the Ge would change the volume by +0.0 Å³, and has 2 Co at 2.29 Å. On Co it would change the volume by +3.5 Å³, ends 0.93 Å off the site, and has 4 Ga at 2.41 to 2.84 Å and 1 Co at 2.50 Å.", "No site between the atoms was calculated. Each cell was relaxed again after the Ge had been pushed 0.3 Å off its place, so that no symmetry could hold it. That lowered the cell's energy by 0.67 eV for the lone Ge on Co, and the results above are for that form. A lower form may still have been missed. Zero-point motion and the entropy of vibrations are left out."]}, "run_times": {"this_property": ["Choice of a supercell: 2 s on 16 vCPUs (AMD EPYC).", "r²SCAN single point, 11 runs: from 13 s (16 atoms, 768 k-points) to 7.1 min (64 atoms, 192 k-points) on 16 vCPUs (AMD EPYC), summing to 27 min.", "r²SCAN relaxation in a fixed cell, 10 runs (64 atoms, 3×3×3 k-mesh): from 38 s (4 steps) to 3.5 min (12 steps) on 16 vCPUs (AMD EPYC), summing to 17 min.", "Together these used 12 vCPU-hours.", "Its runs, timed or not, include those on the perfect crystal, but not any shared ones behind its elements' energies and its competing phases."]}}